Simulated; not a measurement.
{"title": "A matched pair for the selective deposition of Mo: MoCl₅, with no inhibitor, on NH-covered TaN and on SiO₂", "precursor": "MoCl₅ [molybdenum pentachloride]", "co-reactant": "H₂ [hydrogen]", "series": ["Selective deposition: MoCl₅ [molybdenum pentachloride], with no inhibitor, on two surfaces. The first is each member in turn, and the second is amorphous SiO₂ with 4.1 OH per nm²", "Selective deposition: each precursor, with no inhibitor, on two surfaces. The first is θ-TaN(0001), with a full layer of NH in the places of the next N, and the second is amorphous SiO₂ with 4.1 OH per nm²"], "method": "Plane-wave PAW DFT, on periodic slabs. Learned potentials quenched any glass and proposed the poses and paths, and r²SCAN+rVV10 refined the lowest, so it gives the structures, bond lengths and charges. The other functionals' energies are single points on those structures, with hybrids only where the slab has a gap. A lower pose or path may exist, and only a few sorts of first reaction were searched.", "known_errors": "Such calculations failed our test of whether they predict a measured selectivity. A kinetic rule, which we fixed beforehand, turned their energies into a call of growth on one surface, on the other, or with no selectivity. It was right for 22 of 50 published cases (44%), where always saying “no selectivity” is right for 25. Of the 25 selective cases it got 6 and had 3 backwards, and it called 9 of the other 25 selective. Where all the functionals agreed it was right for 19 of 38. On 24 further cases it got 11, as does that same guess. This tests the slabs, the energies and that rule together, and says nothing of any one energy's accuracy. The simpler comparisons of rates that are given here weren't tested themselves, and neither they nor the methods' agreement should be read as a forecast of whether or where a film grows. Each surface is one small, ideal patch, which is taken to stay as it is. A rate is that of the most reactive site that was found, however scarce, so a face with few such sites can seem as reactive as one with many. Steps, grain boundaries, dirt, later reactions, the precursor's decomposition in the gas and the growth of nuclei are left out, so a ratio of first steps' rates isn't a film's selectivity. This method's transition states missed our check against measurements: r²SCAN+rVV10 put 18 of 19, mostly of small molecules on silicon and metals, lower against the gas than experiments do, and was off by 0.38 eV on average (76% of their mean size, or 3.7 decades in a rate at 250 °C), and rev-vdW-DF2 by 0.30 eV (59%). A second check judged r²SCAN+rVV10's mean errors by pass marks that we fixed beforehand. Its measurements are mostly of small molecules, and its desorptions mostly of weakly bound ones, near 200 K. The 55 free-energy barriers to desorption from metals were 22% off, mostly too high, which passes, but is no better than guessing one value for all (rev-vdW-DF2 was 30% off, mostly too low, and misses). Without Au and Ag r²SCAN+rVV10's error is 32%, which would miss. The 31 on bare oxides and graphite were 18% off, which passes (rev-vdW-DF2 was 29% off, and misses). The 20 prefactors of desorption were 1.5 decades off, mostly too high, which only just passes, but is no better than guessing one value for all. The 16 free-energy barriers to a first reaction on metals were 26% off, mostly too low, which misses (rev-vdW-DF2 was 26% off, mostly too low, and misses). The 14 free-energy barriers to a layer's decomposition on metals were 51% off, mostly too high, which misses, and is no better than guessing one value for all (rev-vdW-DF2 was 50% off, and misses). The worst was four times too high, in a perfect layer that left its fragments no free site, and 3 more layers gave no value. The 10 chances that a precursor reacts at a collision were 4.2 decades off, too high in 8, which misses, and is no better than guessing one value for all (rev-vdW-DF2 was 4.0 decades off, too high in 8, and misses). About half of those references are our estimates from the dose that saturates a face, whereas the calculation is for its best site. The 12 chances that H₂ or CH₄ reacts at a collision with a metal were 1.6 decades off, too high in 12, which passes (rev-vdW-DF2 was 1.0 decades off, too high in 10, and passes). The 43 full layers' densities were 27% off, which misses. On metals the outcome was right for 42 of 43 molecules that react on heating, and 18 of 27 that leave whole, which misses. Another 5 of its slowest cases hadn't ended. No rate was checked for a precursor of Mo, Ru or Hf, on a native oxide, or for any precursor on a layer. The SiO₂ slab isn't in its lowest form. The values here count from the slab as it was prepared, unless they say otherwise.", "definitions": "Energies are electronic ones, in eV, with no zero-point term. A binding energy, a top and a reaction energy count from the surface and the molecule apart, and are negative where they lie lower. A reaction's top is its highest saddle, or what stands in for one, and its products may lie higher still. Its barrier is that top above the whole molecule's bound state, as it's given. No barrier was searched between that state and the gas or a path's start, so the desorption barrier is taken as the binding's size. A reaction's values are those of the site where its path was followed, and its product may lie lower at another. A table of the fastest reaction's rates takes each method's own fastest at each temperature. A star marks what is bound to the surface, and ·H a molecule or ligand that has taken up a hydrogen.", "rates": {"about": "Rates are by transition-state theory, from each named method's energies on r²SCAN+rVV10's structures, with a value for each temperature. The spread is the range of the methods' logarithms. rev-vdW-DF2 and optB88-vdW are close kin, so their agreement shows little. Gases are ideal, with their translation, rigid rotation, symmetry number and spin. Calculated vibrations are r²SCAN+rVV10's harmonic ones, of the whole molecule and of the surface's light atoms that it engages. A small imaginary one counts as real, and any under 50 cm⁻¹ is raised to that. Estimated vibrations come from a rule of ours, which turns a gas's rigid motions into soft vibrations and is fitted to calculated ones, so their prefactors are only typical ones. On 919 calculated states, most of them outside that fit, it misses the free energy's thermal part by 12% on average (about 13-fold in a rate at 280 °C), and by far more with bulky ligands, so it's shifted to match a like calculated state where there is one. Where H₂ meets a precursor's fragment, the estimate for a top or an added product is instead the median of the like calculated ones, which misses those by 7% on average. Every site is taken to cover 0.2 nm², to match the calculated one, to ignore its neighbours and to trap each molecule that strikes it while it's empty. Desorption follows from that by detailed balance. “At once” marks a constant over kT/h, about 10¹³ s⁻¹, where this theory fails and no spread is given. A reaction's rate is how fast an unreacted site is converted for good, if that were its only reaction. A product can fall back until its by-product leaves, or until a further step uses it up, which is assumed to take a second. Only the time that a site spends unreacted is counted, so a rate can exceed that step's. The rate includes the wait for a molecule, so it can't exceed the collisions, and methods that all reach that limit may still differ on the barrier. Tunnelling, other conformers and a weakly bound molecule's free gliding are left out, so the spread isn't the whole error. These are single steps on an ideal face, and not rates of growth.", "celsius": [250, 400, 550], "pressures_Pa": {"precursor": 10, "co-reactant": 100}}, "surfaces": {"NH-covered TaN": {"is": "θ-TaN(0001), with a full layer of NH in the places of the next N", "note": "θ-TaN has the structure of WC, and isn't the usual hexagonal phase, ε. Barrier films are mostly cubic or amorphous. The full, ordered layer is an idealised ending.", "work_function_eV": {"r²SCAN+rVV10": 2.92}}, "SiO₂": {"is": "amorphous SiO₂ with 4.1 OH per nm²", "note": "This is one patch of 1.5 nm² of one glass, whose sites differ from each other and from other patches'. It has strained small rings, and hollows about 5 Å deep.", "slab's_band_edges_from_the_vacuum_eV": {"r²SCAN+rVV10": {"highest_filled": -8.15, "lowest_empty": -1.93}, "HSE06-D3(BJ)": {"highest_filled": -9.09, "lowest_empty": -1.75}}}}, "precursor_on_the_clean_surfaces": {"NH-covered TaN": {"cell": "0.89 nm², 108 atoms before the gas, 3×3 k-points and 510 eV", "doubts": ["Some of these results are doubtful; see the notes after them."], "whole_molecule": {"held_by": "its charge, as an ion, with 4 hydrogen bonds between its Cl and the face's H", "shortest_distances_Å": {"its Cl to the face's H": 2.45}, "its_most_stretched_bond": "Mo–Cl, by 4%", "bader_charge_of_the_bound_molecule_e": -0.82, "binding_energy_eV": {"r²SCAN+rVV10": -2.15, "rev-vdW-DF2": -1.48, "optB88-vdW": -1.69, "spread": "0.67 eV (31%)"}, "vibrations": "calculated", "desorption": {"log10_prefactor_per_second_at_400_C": 16.6, "log10_rate_constant_per_second": {"r²SCAN+rVV10": [-2.7, 1.6, 4.3], "rev-vdW-DF2": [3.7, 6.6, 8.4], "optB88-vdW": [1.6, 5.0, 7.1], "spread": [6.4, 5.0, 4.1]}}}, "fastest_reaction_by_r²SCAN+rVV10_at_400_C": {"equation": "N–H* + MoCl₅ → N–MoCl₄* + HCl", "doubts": ["Some of these results are doubtful; see the notes after them."], "sort": "exchange of its Cl with the face's N–H", "lengths_at_its_top_Å": {"N–H, parting": 1.69, "H–Cl, forming": 1.37, "Mo–N, forming": 2.06}, "barrier_eV": {"r²SCAN+rVV10": 1.74, "rev-vdW-DF2": 1.5, "optB88-vdW": 1.6, "spread": "0.24 eV (14%)"}, "top_eV": {"r²SCAN+rVV10": -0.4, "rev-vdW-DF2": 0.03, "optB88-vdW": -0.09, "spread": "0.43 eV (108%)"}, "reaction_energy_with_the_by_product_in_the_gas_eV": {"r²SCAN+rVV10": -2.16, "rev-vdW-DF2": -1.69, "optB88-vdW": -1.81, "spread": "0.47 eV (22%)"}, "vibrations": "calculated", "log10_prefactor_per_second_at_400_C": 11.8, "notes_on_the_results": {"doubts": ["An approximate top stands in for its transition state, so its rate is rough.", "Its saddle is DFT's version of a proposed path's top, and wasn't joined to the reactants and the product, so a higher one may lie on the way."]}}, "note_on_the_rates": "They take the molecule to wait as the bound ion, whose coverage isn't known. An empty site's rate, which is an upper limit, has a log10 of 2.2 at 400 °C in r²SCAN+rVV10.", "notes_on_the_results": {"doubts": ["In r²SCAN+rVV10 the sizes of the face's moments grow by 2 μB in all under the bound molecule, and the binding includes that change.", "The bound molecule is an ion, with a Bader charge of -0.8 e and no bond to the face. Its periodic images repel it, so a lone one would bind more strongly."]}}, "SiO₂": {"cell": "1.45 nm², 101 atoms before the gas, 1×1 k-points and 540 eV", "whole_molecule": {"held_by": "1 bond between its Mo and the face's O and 1 hydrogen bond between its Cl and the face's H", "shortest_distances_Å": {"its Mo to the face's O": 2.28, "its Cl to the face's H": 2.11}, "bader_charge_of_the_bound_molecule_e": -0.04, "binding_energy_eV": {"r²SCAN+rVV10": -1.08, "rev-vdW-DF2": -0.9, "optB88-vdW": -1.18, "HSE06-D3(BJ)": -1.15, "spread": "0.28 eV (26%)"}, "vibrations": "calculated", "desorption": {"log10_prefactor_per_second_at_400_C": 17.6, "log10_rate_constant_per_second": {"r²SCAN+rVV10": [8.3, 10.4, 11.7], "rev-vdW-DF2": [10.0, 11.7, 12.8], "optB88-vdW": [7.4, 9.7, 11.1], "HSE06-D3(BJ)": [7.6, 9.9, 11.3], "spread": [2.6, 2.0, 1.7]}}}, "fastest_reaction_by_r²SCAN+rVV10_at_400_C": {"equation": "O–H* + MoCl₅ → O–MoCl₄* + HCl", "doubts": ["Some of these results are doubtful; see the notes after them."], "sort": "exchange of its Cl with the face's O–H", "lengths_at_its_top_Å": {"O–H, parting": 1.83, "H–Cl, forming": 1.31, "Mo–O, forming": 1.96}, "barrier_eV": {"r²SCAN+rVV10": 0.66, "rev-vdW-DF2": 0.6, "optB88-vdW": 0.56, "HSE06-D3(BJ)": 0.64, "spread": "0.10 eV (15%)"}, "reaction_energy_with_the_by_product_in_the_gas_eV": {"r²SCAN+rVV10": -0.2, "rev-vdW-DF2": -0.15, "optB88-vdW": -0.4, "HSE06-D3(BJ)": -0.35, "spread": "0.25 eV (125%)"}, "the_same_with_the_product_settled_to_a_lower_form_which_the_rates_do_not_use_eV": {"r²SCAN+rVV10": -0.67, "rev-vdW-DF2": -0.5, "optB88-vdW": -0.65, "HSE06-D3(BJ)": -0.72, "spread": "0.22 eV (33%)"}, "desorption_barrier_of_the_by_product_eV": {"r²SCAN+rVV10": 0.34, "rev-vdW-DF2": 0.31, "optB88-vdW": 0.4, "HSE06-D3(BJ)": 0.37, "spread": "0.09 eV (26%)"}, "vibrations": "calculated", "log10_prefactor_per_second_at_400_C": 13.3, "notes_on_the_results": {"doubts": ["Another proposed path, which might be lower, came to nothing in DFT."]}}, "other_reactions": [{"equation": "MoCl₅ → MoCl₄* + Cl*", "no_result": "DFT followed it, but its top, its product or its rate was unsound, so its values are left out. As calculated it wasn't clearly faster than those that are given, though it might be."}]}}, "co_reactant_on_the_clean_surface": {"NH-covered TaN": {"cell": "0.89 nm², 108 atoms before the gas, 3×3 k-points and 510 eV", "whole_molecule": {"held_by": "no bond or hydrogen bond, going by distances", "shortest_distances_Å": {"its H to the face's H": 2.27}, "bader_charge_of_the_bound_molecule_e": 0.0, "binding_energy_eV": {"r²SCAN+rVV10": -0.06, "rev-vdW-DF2": -0.05, "optB88-vdW": -0.07, "spread": "0.02 eV"}, "vibrations": "calculated", "desorption": {"log10_prefactor_per_second_at_400_C": 12.5, "log10_rate_constant_per_second": {"r²SCAN+rVV10": ["at once", 12.9, 12.9], "rev-vdW-DF2": ["at once", 13.0, 12.9], "optB88-vdW": [12.9, 12.8, 12.8], "spread": [null, 0.2, 0.1]}}}, "reactions": "None was found, of the sorts that are searched."}}, "comparison": {"about": "These are calculated steps on ideal slabs, and no forecast of whether or where a film grows, even where the methods agree. A rule that we built on such steps called 22 of 50 published cases of selective deposition rightly (44%), where always saying “no selectivity” gets 25. What follows comes from the same states as the rates above. The precursor's uptake is how often an empty site gains it for at least a second. Where the bound molecule stays that long, every collision is assumed to count, less any that a calculated saddle before that state turns back. Otherwise it's the collisions times the chance of its likeliest reaction that leaves its central atom there. It has a range where a product can fall back or carry that atom off, or where the whole molecule, if it ignored its neighbours, would fill most sites but leaves within a second, as the further step that uses that state up takes a second or no time. Where r²SCAN+rVV10 has a by-product leave within that second, its calculated exit is the further step, and gives no range.", "log10_of_the_precursor's_uptake_on_NH-covered TaN_over_that_on_SiO₂": {"r²SCAN+rVV10": [1.0, "-0.1 to 1.8", -0.2], "rev-vdW-DF2": ["-3.1 to 2.0", -2.5, -2.1], "optB88-vdW": ["-3.9 to 0.0", -3.8, -3.3], "spread": [4.9, 5.6, 3.1]}, "at_400_C": "By r²SCAN+rVV10, on NH-covered TaN the precursor is taken up by reacting (N–H* + MoCl₅ → N–MoCl₄* + HCl), at very roughly 10^2 s⁻¹, or at about 10^4 s⁻¹ if the whole molecule, which is held as an ion, perhaps only one to a cell, but leaves within a second, is used up at once. On NH-covered TaN that uptake is an empty site's, but if most sites hold the whole molecule as an ion, they react at about 10^0 s⁻¹. On NH-covered TaN the top is approximate, so the rate is rough. On NH-covered TaN part of that reaction's way has no calculated top, so the rate may be too high. On SiO₂ the precursor is taken up by reacting (O–H* + MoCl₅ → O–MoCl₄* + HCl), at about 10^2 s⁻¹. On SiO₂ that reaction may have an easier way than the one that is given, so the rate may be too low. Its calculated uptake is left undecided between the two by r²SCAN+rVV10, but at least tenfold faster on SiO₂ by rev-vdW-DF2 and optB88-vdW. It's over 1 s⁻¹ on both by r²SCAN+rVV10."}, "run_times": {"about": "Measured hours of all the calculations that this pair draws on, most of which other records share. A card is a GPU.", "programs": ["dft", "dft", "PET-MAD-S 1.6.0", "simple-dftd3 1.7"], "r²SCAN+rVV10": {"core_hours": 1867.71}, "rev-vdW-DF2": {"core_hours": 35.62}, "optB88-vdW": {"core_hours": 27.12}, "HSE06-D3(BJ)": {"core_hours": 6.76, "card_hours": 0.06}, "ωB97M-V": {"core_hours": 2.57}, "searches, and other runs": {"core_hours": 126.38, "card_hours": 0.06}}}